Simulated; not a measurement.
{"formula": "Ba3NiO4", "space_group": "R-3", "property": "vacancy", "of": {"defect": "O vacancy", "site": ["O", "18f", 0.0011, 0.7665, 0.2512], "charge": 0}, "method": {"name": "r²SCAN+U (U = 2.4 eV on Ni) supercell, relaxed in a fixed cell", "program": "dft"}, "notes": ["It is in an antiferromagnetic supercell of 96 atoms that repeats every 12.0 Å.", "With a U, the energy of elemental O has a shift that is fitted to measured formation enthalpies.", "In the compound the chemical potential of O is at most its element's, and wherever it is lower, the vacancy costs less by as much.", "Only the neutral defect was calculated, though in a crystal with a gap a charged one may cost less.", "An element's sites are numbered in the order in which the structure lists them.", "The remaining notes are on the crystal's structure and ground state.", "In our tests on oxides of divalent Mn or Ni, the gap in r²SCAN with a U was mostly too narrow, by up to 1.8 eV.", "r²SCAN+U can choose the wrong magnetic order, or give one to a crystal that really has none."], "structure": {"cell": {"a": 7.86, "c": 16.626}, "sites": [["Ba", "18f", 0.0028, 0.4162, 0.2515], ["Ni", "6c", 0, 0, 0.2416], ["O", "3a", 0, 0, 0], ["O", "3b", 0, 0, 0.5], ["O", "18f", 0.0011, 0.7665, 0.2512]], "relaxed_in": "r²SCAN+U (U = 2.4 eV on Ni)", "starting_structure": "a calculated one from the Materials Project"}, "values": {"formation_energy_with_its_atom_put_in_its_element_eV": 4.02, "element_as": "O₂'s fitted energy", "change_of_net_moment_muB": 2.0}, "ground_state": {"method": "r²SCAN+U", "program": "dft", "energy_above_hull_meV_per_atom": 30, "magnetic_order": "antiferromagnetic"}, "notes_on_the_results": {"notes": ["Of the sites that DFT relaxed, the cheapest is O3.", "Relaxing moves the nearest atom, Ni, by 0.37 Å outwards.", "The crystal's gap in r²SCAN+U is 2.31 eV, and the vacancy leaves 6.0 electrons in it, about 0.6 eV above the valence band (from 0.3 to 0.9 eV in this cell). Further filled levels lie up to about 0.3 eV above the valence band.", "Taken as a simple anion's, the vacancy frees two electrons. A U can hold them on single atoms, so relaxations were started with them on chosen atoms, and with none chosen. In the lowest, they go mainly to 1 Ni at 1.8 Å and 1 Ni at 6.2 Å from the empty site. The moment within those atoms' spheres is 0.9 μB, against 1.5 in the crystal. Of the three starts, one ended in that state. The start on 1 Ni at 1.8 Å and 1 Ni at 4.2 Å ended with them on 1 Ni at 1.8 Å and 1 Ni at 4.2 Å, 0.07 eV higher. The start on 1 Ni at 4.1 Å and 1 Ni at 4.2 Å didn't finish, and might be lower. Other placements may be lower.", "A learned potential (PET-OMat) gave DFT its first guesses, and found no other low minimum by pushing the atoms around this vacancy. Also relaxed: O1, 0.06 eV higher (its largest move is O's 0.29 Å and its highest filled level lies about 0.8 eV above the valence band); O2, 0.17 eV higher (its largest move is O's 0.30 Å and its highest filled level lies about 0.8 eV above the valence band).", "The remaining notes are on the crystal's structure and ground state.", "The crystal's relaxation began in space group R-3c with 16 atoms in the primitive cell, and didn't keep that symmetry."]}, "run_times": {"this_property": ["The learned potential PET-OMat, relaxations of a supercell with a vacancy (95 atoms, 3 defect positions): 59 s on 16 vCPUs (AMD EPYC).", "r²SCAN+U relaxation in a fixed cell, 7 runs (8 k-points, spin-polarised): from 5.8 min (96 atoms, 6 steps) to 12 min (95 atoms, 6 steps) on 16 vCPUs (AMD EPYC), summing to 65 min.", "r²SCAN+U single point, 4 runs (spin-polarised): from 37 s (32 atoms, 24 k-points) to 3.6 min (95 atoms, 12 k-points) on 16 vCPUs (AMD EPYC), summing to 8.0 min.", "r²SCAN+U relaxation in a fixed cell, with its SCF unconverged (95 atoms, 8 k-points, spin-polarised): 31 min on 16 vCPUs (AMD EPYC).", "Together these used 28 vCPU-hours.", "Its runs, timed or not, include those on the perfect crystal, but not any shared ones behind its element's energy."]}}